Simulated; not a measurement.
{"formula": "Rb3NaCe3Se8", "space_group": "R-3m", "property": "relaxed structure and formation energy", "method": {"name": "r²SCAN+rVV10", "program": "dft", "known_error": "On compounds with a large volume per atom in our tests, it missed measured formation enthalpies by 0.06 eV per atom and volumes by 1.7% on average. Its competing phases and elements may have used any of our builds. Put on one zero, their energies agreed within 0.13 meV per atom in nine of ten, but about one magnetic run in fifty ended in another state."}, "notes": ["A learned potential took the relaxation's first steps, and DFT finished it. No distortion of lower symmetry was looked for, except any that an order of spins or orbitals brings, so the crystal may be unstable against one.", "The hull is built from a list of measured and predicted phases of these elements, in the same method. Most of those were relaxed by a learned potential and then loosely by DFT, which in a few left the potential's cell as it was.", "A label such as Se1 counts that element's sites, in the structure's order.", "The formation energy is relative to bcc Rb, bcc Na, fcc Ce and trigonal Se.", "Our list of phases has no other structure of this formula, so none was compared.", "r²SCAN leaves the 4f electron of trivalent Ce at the Fermi level, which can make an insulator a metal. A partly filled 4f shell has several states in r²SCAN, and a calculation can end in one that is up to 0.1 eV per atom above the lowest."], "caution": "Some of these results are doubtful; see the notes after them.", "structure": {"cell": {"a": 8.516, "c": 23.52}, "sites": [["Rb", "9d", 0.5, 0, 0.5], ["Na", "3a", 0, 0, 0], ["Ce", "9e", 0.5, 0, 0], ["Se", "6c", 0, 0, 0.2664], ["Se", "18h", 0.1563, 0.8437, 0.6018]], "relaxed_in": "r²SCAN+rVV10", "before_relaxation": {"source": "a calculated one from the Alexandria database", "space_group": "R-3m", "cell": {"a": 8.622, "c": 23.857}, "sites": [["Rb", "9d", 0.5, 0, 0.5], ["Na", "3a", 0, 0, 0], ["Ce", "9e", 0.5, 0, 0], ["Se", "6c", 0, 0, 0.2673], ["Se", "18h", 0.1552, 0.8448, 0.6028]]}}, "values": {"formation_energy_eV_per_atom": -1.691, "energy_above_hull_meV_per_atom": 73, "cohesive_energy_eV_per_atom": 4.24, "band_gap_eV": 0.83, "gap_is_direct": false, "least_direct_gap_eV": 0.84, "density_g_per_cm3": 4.49, "volume_Å3_per_atom": 32.83, "magnetic_order": "none", "dimensions_of_bonding": 3, "is_polar": false, "nearest_neighbours_Å": {"Ce–Se": 2.83, "Na–Se": 3.03, "Rb–Se": 3.4}, "neighbours": {"Rb": "6 Se (2 at 3.40 and 4 at 3.49 Å) [RbSe₆ octahedron, angles 76 to 104°]", "Na": "6 Se at 3.03 Å [NaSe₆ octahedron, angles 83 to 97°]", "Ce": "6 Se (4 at 2.83 and 2 at 2.92 Å) [CeSe₆ octahedron, angles 84 to 96°]", "Se1": "3 Ce at 2.92 Å and 3 Rb at 3.40 Å", "Se2": "2 Ce at 2.83 Å, 1 Na at 3.03 Å and 2 Rb at 3.49 Å"}, "lowest_mixture_of_other_formulas": [{"formula": "Rb3NaCe2Se6", "space_group": "C2/m", "share_of_atoms": 0.444, "formation_energy_eV_per_atom": -1.715, "structure_is_from": "Alexandria"}, {"formula": "RbCeSe2", "space_group": "R-3m", "share_of_atoms": 0.267, "formation_energy_eV_per_atom": -2.017, "structure_is_from": "the Materials Project"}, {"formula": "RbCe2Se6", "space_group": "Immm", "share_of_atoms": 0.2, "formation_energy_eV_per_atom": -1.583, "structure_is_by_analogy": true}, {"formula": "Na2CeSe3", "space_group": "C2/m", "share_of_atoms": 0.089, "formation_energy_eV_per_atom": -1.663, "structure_is_from": "Alexandria"}], "energy_above_that_mixture_meV_per_atom": 73}, "notes_on_the_results": {"notes": ["Through its 6 Se, Na shares edges with 6 Ce. Through its 6 Se, Ce shares edges with 2 Na and 4 Ce. That count leaves out Rb.", "No moments survive from a start with parallel spins.", "The band gap is indirect, from the zone-boundary point k = (0, 0.5, 1) to the zone-boundary point k = (0, 0, 1.5). The least direct gap lies at the zone-boundary point k = (0, 0.5, 1). Here k is in the reciprocal axes of the conventional cell.", "At its size, the gap in r²SCAN+rVV10 is typically 20 to 40% too narrow, by our tests, and can be under half the real one.", "Its Ce comes out tetravalent, with no moment, which is doubtful in a compound without N, O, F or Cl: in our tests Ce was trivalent in all 30 such compounds that had a gap and a measured structure, though most of their formulas ask for that. So the real crystal, if it exists, may have moments on Ce, and then a narrower gap or none, whatever the method's usual error."]}, "run_times": {"relaxation_and_ground_state": ["The learned potential PET-MAD, first guess at the structure, which DFT may not use (15 atoms): 12 s on 4 vCPUs (AMD EPYC).", "r²SCAN+rVV10 single point, 2 runs (15 atoms): 23 s (108 k-points) and 31 s (25 k-points, spin-polarised) on 4 vCPUs (Intel Xeon).", "r²SCAN+rVV10 single point (15 atoms, 128 k-points): 23 s on 16 vCPUs (Intel Xeon).", "r²SCAN+rVV10 relaxation (15 atoms, 50 k-points, 5 steps): 23 s on 16 vCPUs (Intel Xeon).", "r²SCAN+rVV10 single point with band energies, 3 runs (15 atoms, 4×4×4 k-mesh): from 7 s (bands at 22 k-points) to 20 s (bands at 49 k-points) on 16 vCPUs, summing to 44 s.", "Together these used 28 vCPU-minutes."]}}